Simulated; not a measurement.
{"material": "amorphous Hf₇₉La₂₁ oxynitride with 7% N", "nominal_atomic_percent": {"Hf": 27.91, "La": 7.42, "N": 4.53, "O": 60.15}, "how_its_cells_were_made": "The learned potential PET-MAD-S 1.6 cooled 6 melts of about 100 atoms (starting temperature 4400 to 4500 K) at 97 to 99 K/ps, with its pressure corrected to DFT's, to 45% of their starting temperature, and then to 300 K in a few ps. VASP, in r²SCAN+rVV10 without spin, then relaxed each glass's atoms and volume at 0 K. Springs kept the hot anions from pairing. So fast a quench leaves more disorder than a real glass has, and the composition may really crystallise or unmix.", "cell": "Number 5 of 6. One cell's values scatter about the glass's.", "atoms_in_the_cell": {"Hf": 28, "La": 7, "N": 5, "O": 59}, "structure": {"method": "A learned potential's quench, last relaxed in r²SCAN+rVV10 by our DFT code.", "cubic_cell_side_angstrom": 11.051, "positions_angstrom": {"Hf": [[2.33, 10.27, 2.43], [7.3, 9.14, 8.85], [8.86, 2.84, 8.17], [0.11, 7.71, 3.96], [3.2, 7.65, 4.97], [1.22, 10.59, 5.92], [1.76, 2.09, 8.44], [4.27, 10.58, 7.24], [3.93, 4.67, 7.23], [10.43, 11.0, 3.36], [0.33, 1.93, 0.43], [3.82, 7.5, 1.75], [6.57, 7.36, 6.19], [7.85, 0.58, 10.71], [2.46, 2.17, 4.83], [4.86, 2.22, 2.12], [6.01, 5.47, 3.23], [10.61, 10.76, 9.15], [0.81, 5.01, 6.5], [5.99, 2.57, 5.93], [8.57, 2.23, 2.31], [4.53, 7.27, 9.05], [9.65, 4.92, 1.08], [9.24, 6.12, 8.66], [6.98, 7.46, 0.24], [1.07, 8.33, 7.99], [4.99, 10.68, 4.22], [7.71, 8.37, 3.25]], "La": [[3.51, 0.09, 10.6], [8.26, 11.02, 5.89], [6.04, 3.82, 10.16], [8.7, 4.75, 5.24], [1.74, 4.89, 2.91], [1.78, 5.21, 10.15], [10.53, 8.22, 0.5]], "N": [[0.39, 9.01, 9.7], [2.05, 4.1, 7.89], [1.36, 8.54, 5.41], [8.03, 2.45, 6.35], [7.32, 6.74, 4.39]], "O": [[3.37, 0.19, 5.4], [7.39, 1.99, 9.43], [9.83, 0.24, 0.04], [4.19, 0.22, 2.36], [1.43, 0.39, 3.92], [6.77, 9.95, 10.65], [10.02, 4.35, 7.28], [2.43, 9.85, 7.53], [1.45, 1.48, 6.55], [1.3, 0.55, 9.77], [4.6, 2.04, 0.14], [8.53, 10.75, 8.74], [10.44, 0.22, 5.26], [10.55, 1.68, 2.36], [1.11, 3.64, 4.93], [10.87, 9.97, 7.32], [1.7, 2.93, 10.33], [4.24, 6.24, 3.64], [3.62, 1.08, 8.42], [5.58, 3.56, 7.68], [4.92, 6.53, 7.02], [5.1, 9.34, 8.62], [6.57, 7.18, 9.21], [9.28, 2.88, 0.48], [3.79, 9.04, 3.4], [0.44, 3.97, 1.21], [2.56, 7.29, 8.85], [10.49, 6.42, 2.22], [5.69, 4.07, 1.84], [6.04, 7.39, 2.13], [7.39, 9.02, 6.86], [10.4, 5.86, 10.45], [3.14, 2.87, 3.02], [7.74, 5.7, 0.58], [5.68, 1.61, 3.96], [8.32, 8.52, 1.35], [7.01, 1.49, 1.27], [10.83, 6.0, 4.92], [8.21, 4.49, 9.16], [9.49, 8.95, 4.03], [8.75, 7.94, 9.71], [4.67, 8.91, 5.79], [0.03, 6.59, 7.77], [1.98, 7.26, 3.21], [10.56, 1.88, 8.66], [2.59, 5.91, 5.93], [0.4, 9.42, 2.47], [5.82, 0.47, 6.27], [1.77, 0.69, 1.19], [8.65, 4.13, 2.87], [8.53, 0.59, 3.49], [3.89, 3.13, 5.81], [8.06, 6.34, 7.01], [4.86, 7.53, 11.02], [6.31, 4.26, 4.8], [2.82, 9.05, 0.9], [4.25, 5.24, 9.29], [2.87, 5.91, 1.05], [6.73, 9.76, 4.15]]}}, "density": {"method": "The volume that VASP's r²SCAN+rVV10 gave after the learned potential's quench.", "known_error": "It was 4% from the measured density (root mean square) in 45 oxide glasses and dense films.", "g_per_cm3": 8.59}, "thermal_conductivity": {"method": "Calculated by the harmonic theory of Allen and Feldman, in r²SCAN+rVV10 without spin, by our plane-wave PAW DFT code. That relaxed the cell's atoms again at its volume, to 0.003 eV/Å, and found its force constants by perturbation theory, at 500 eV and Γ. They were interpolated to 4×4×4 wavevectors, with the long-ranged forces of the Born charges. A mode's diffusivity sums its couplings to the others by the heat flux, and we gave that sum's delta function a Gaussian's standard deviation of 1 meV, which is four spacings of the lower half of the modes. The modes have Bose–Einstein statistics, and the structure is frozen at every temperature. Anharmonicity, the long free paths of sound waves, any electrons' heat and a film's interfaces are left out.", "known_error": "It usually reads low, and it failed its check on films. For about 55 bulk oxide glasses at room temperature, it gave a median 0.8 of the measured value, and 0.65 to 1.1 for eight in ten. About a quarter of those were measured as diffusivities, which we multiplied by our own heat capacities. For 19 oxide and nitride films the median was 0.8 too, but that range was 0.5 to 1.6, and it predicted the changes between one laboratory's films no better than assuming none. In–Zn and In–Ga–Zn oxides read 0.45 to 0.75, and no oxide of Hf or Zr could be checked. Other temperatures are nearly unchecked, and the cold values can be much lower still, as Si₃N₄'s was at 100 K.", "at_300_k_w_per_m_k": 0.73, "along_x_y_and_z_at_300_k_w_per_m_k": [0.713, 0.771, 0.705], "by_temperature_w_per_m_k": {"100 K": 0.387, "150 K": 0.516, "200 K": 0.612, "250 K": 0.681, "300 K": 0.73, "400 K": 0.791, "500 K": 0.824, "600 K": 0.844}}, "dielectric_response": {"method": "Perturbation theory in r²SCAN+rVV10 by our DFT code, on a shifted 2×2×2 mesh, with the ions' part from the harmonic modes at Γ. One soft mode can dominate that part in a cell.", "known_error": "These weren't themselves checked against measurements. In 356 oxide cells both constants were a median 2% above those of a method in VASP, whose static constant erred by about 25% against measured oxides. That one was 1.6 to 1.8 times too high for five of nine films with much La or Zr, and only 0.4 to 0.6 of the four highest measured constants, those of Nb₂O₅, SrTa₂O₆, LaLuO₃ and a bismuth borate.", "electronic_dielectric_constant": 4.44, "static_dielectric_constant": 19.9, "mean_born_charges_e": {"Hf": 4.88, "La": 4.26, "N": -3.17, "O": -2.55}}, "run_times": ["r²SCAN+rVV10 relaxation, perturbation theory with a field and Allen–Feldman sums in our DFT code (99 atoms): 977 s on 16 vCPUs (AMD EPYC)."]}